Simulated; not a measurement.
{"formula": "OsBr4", "space_group": "Pbca", "property": "electric field gradients and quadrupole couplings", "method": {"name": "r²SCAN+rVV10", "program": "dft", "known_error": "These runs use the DFT code's usual PAW data, as the ground state did."}, "notes": ["The gradients are for atoms at rest. Vzz is the tensor's principal value of largest size. A coupling is the size of eQVzz/h, for the isotope's tabulated quadrupole moment Q (Stone, IAEA, INDC(NDS)-0833, 2021). A site's number counts its element's sites in the structure's order.", "Spin–orbit coupling is left out, which can move the gradients at and beside Os. In our tests it moved some heavy elements' by next to nothing, and Bi's in Bi₂Se₃ by over half.", "We haven't compared a gradient at Os with measurement, so the known error doesn't cover it.", "The gradients are those of the magnetic state, whose order, uneven filling of the orbitals or slight distortion can give a site a gradient or an asymmetry that the structure's symmetry forbids. Where it makes a site's atoms differ, the largest is given. An NQR line leaves out the hyperfine field of that order, which would split it.", "The gradient at Os depends on how its open d shell is filled, which spin–orbit coupling, left out here, can change. In our tests on four salts of Fe with nearly degenerate d orbitals, the splittings were mostly 1.6 to 3 times too large.", "The remaining notes are on the crystal's structure and ground state.", "A real form can lie above another if it is made at high pressure or temperature. DFT can also misrank two forms, as r²SCAN puts rutile above anatase, and hcp Co above bcc.", "The ground state's band edges weren't searched for again with spin–orbit coupling, so its gap with that may be too wide. The ground state's two gaps alone don't show whether spin–orbit coupling has inverted the bands.", "Without a U, the gap in r²SCAN+rVV10 of a compound with moments on an open d shell can be several times too narrow.", "The magnetic orders were compared without spin–orbit coupling, which is strong on Os, and can change which is lowest.", "r²SCAN+rVV10 can choose the wrong magnetic order, or give one to a crystal that really has none."], "caution": "The crystal's structure or ground state is in some doubt; see the notes after the results.", "values": {"sites": {"Os": {"Vzz_1e21_V_per_m2": 26.1, "asymmetry": 0.44, "Vzz_axis": "towards a neighbouring Br", "isotope": "189Os", "quadrupole_coupling_size_MHz": 543, "highest_NQR_line_MHz": 280}, "Br1": {"Vzz_1e21_V_per_m2": 35.2, "asymmetry": 0.38, "isotope": "79Br", "quadrupole_coupling_size_MHz": 263, "highest_NQR_line_MHz": 135}, "Br2": {"Vzz_1e21_V_per_m2": -36.7, "asymmetry": 0.39, "isotope": "79Br", "quadrupole_coupling_size_MHz": 274, "highest_NQR_line_MHz": 141}, "Br3": {"Vzz_1e21_V_per_m2": -33.6, "asymmetry": 0.46, "isotope": "79Br", "quadrupole_coupling_size_MHz": 251, "highest_NQR_line_MHz": 130}, "Br4": {"Vzz_1e21_V_per_m2": 40.7, "asymmetry": 0.4, "isotope": "79Br", "quadrupole_coupling_size_MHz": 304, "highest_NQR_line_MHz": 156}}}, "structure": {"cell": {"a": 6.308, "b": 12.013, "c": 14.589}, "sites": [["Os", "8c", 0.0887, 0.1318, 0.1819], ["Br", "8c", 0.0583, 0.7539, 0.4294], ["Br", "8c", 0.0749, 0.7447, 0.1889], ["Br", "8c", 0.2364, 0.5146, 0.3096], ["Br", "8c", 0.2457, 0.0075, 0.0693]], "relaxed_in": "r²SCAN+rVV10", "starting_structure": "a calculated one from the Materials Project"}, "ground_state": {"method": "r²SCAN+rVV10", "program": "dft", "energy_above_hull_meV_per_atom": 32, "magnetic_order": "antiferromagnetic"}, "notes_on_the_results": {"notes": ["By Löwdin's projections in the DFT code, Os's d orbitals hold 6.61 electrons, and dxy + dx²−y² − (dxz + dyz)/2 − dz² is +0.46, with z along the axis of Vzz. These counts move charge from anions to cations, so they compare only between sites with like neighbours, and to about 0.03 electron. A positive imbalance makes Vzz more positive, but uneven p orbitals, which aren't counted, often outweigh it.", "The remaining notes are on the crystal's structure and ground state.", "The crystal lies 32 meV per atom above another structure of this formula, one built by analogy with a form of OsCl₄, in space group Cmmm.", "By the formula's charges, its Os has four 5d electrons, and in an octahedron spin–orbit coupling usually leaves such an ion with no moment (J = 0). So the real crystal may well have no moments on Os, and no order of them. In our tests K₂OsBr₆ and Ba₂YIrO₆ kept their moments even with the coupling, though both are really non-magnetic (Warzanowski et al., doi:10.1103/PhysRevB.108.125120, 2023; and Hammerath et al., arXiv:1707.06027, 2017)."]}, "run_times": {"this_property": ["r²SCAN+rVV10 single point with electric field gradients (40 atoms, 40 k-points, spin-polarised): 2.9 min on 16 vCPUs (Intel Xeon).", "r²SCAN+rVV10 single point (40 atoms, 40 k-points, spin-polarised): 2.5 min on 16 vCPUs (AMD EPYC).", "Together these used 86 vCPU-minutes."]}}